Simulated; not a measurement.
{"formula": "RbCuH2", "space_group": "Fd-3m", "property": "refractive index and optical absorption", "method": {"name": "r²SCAN by independent particles, moved to HSE06's gap, without excitons, local fields, phonons or spin–orbit coupling", "program": "dft", "known_error": "In our tests on 54 crystals with direct gaps over 1.2 eV, it missed the refractive index measured below the gap by 3% on average, while Abbe numbers were about a quarter too high, and absorption near the edge was often only half the measured."}, "notes": ["The onsets share the error of HSE06's gap. In our tests on 80 compounds of Cu or Ag, HSE06 missed the measured gap by 0.35 eV on average, and was usually too narrow.", "The remaining notes are on the crystal's structure and ground state.", "The gap in r²SCAN is typically 20 to 30% too narrow, by our tests."], "structure": {"origin_choice": 2, "cell": {"a": 7.762}, "sites": [["Rb", "8a", 0.125, 0.125, 0.125], ["Cu", "8b", 0.375, 0.375, 0.375], ["H", "16d", 0.5, 0.5, 0.5]], "relaxed_in": "r²SCAN", "starting_structure": "a calculated one, made by putting other elements into a structure from the Materials Project or the Crystallography Open Database and relaxing it with the learned potential PET-OMat"}, "values": {"refractive_index_at_long_wavelengths": 2.06, "electronic_permittivity": 4.26, "refractive_index_at_589_nm": 2.16, "abbe_number": 15, "onset_of_direct_absorption_at_1_per_μm_eV": 3.77, "onset_above_band_gap_eV": 0.14, "onset_of_direct_absorption_at_10_per_μm_eV": 4.34, "direct_absorption_at_589_nm_per_μm": 0, "efficiency_of_an_ideal_solar_cell_0.5_μm_thick_by_direct_absorption_percent": 0.3}, "ground_state": {"method": "r²SCAN", "program": "dft", "energy_above_hull_meV_per_atom": 58, "magnetic_order": "none"}, "notes_on_the_results": {"notes": ["Every transition is moved up by 1.38 eV, which makes the least direct gap 3.75 eV, as in HSE06. The band gap in HSE06 is 3.63 eV, and without phonons nothing is absorbed between the two.", "The transition across r²SCAN's least direct gap, at Γ, is allowed: its Kane energy 2|p|²/m is 5.23 eV, as a mean over polarisations. That is summed over the 3 transitions within about 0.03 eV of the lowest.", "Up to 11 eV, the mean ε₂, smoothed by 0.1 eV, has peaks of 7.1 at 4.8 eV, 6.7 at 6.1 eV and 3.1 at 9.4 eV.", "The remaining notes are on the crystal's structure and ground state.", "The crystal's relaxation began in space group P4_12_12 with 16 atoms in the primitive cell, and ended within 0.03 Å of the higher symmetry of space group Fd-3m.", "The crystal lies 58 meV per atom above another structure of this formula, one built by analogy with a form of Rb₂LiCuH₄, in space group Fddd."]}, "run_times": {"this_property": ["HSE06 single point with band energies (8 atoms, 5×5×5 k-mesh, bands at 4 k-points): 20 s on 16 vCPUs (Intel Xeon).", "r²SCAN single point with independent-particle optics (8 atoms, 5×5×5 k-mesh, 56 bands, k·p interpolation between the k-points): 17 s on 4 vCPUs (Intel Xeon).", "r²SCAN single point with independent-particle optics (8 atoms, 5×5×5 k-mesh, 1 k-point for the optics, 13 empty bands): 6 s on 4 vCPUs (Intel Xeon).", "Together these used 6.9 vCPU-minutes."]}}